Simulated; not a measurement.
{"step": "SiI2OC(CH3)(CHC(CH3)(O))* → SiIOC(CH3)(CHC(CH3)(O))* + I*", "face": "ScSi(010)", "about": "Part of a network of reactions for the thermal atomic layer deposition of ScSi on itself. The slab was cut from the crystal at rev-vdW-DF2's lattice (a = 3.975, b = 9.870, c = 3.658 Å), and is 7.6 Å thick, with its lowest 50% of atoms held and Sc and Si outermost. In rev-vdW-DF2 it had the lowest surface energy of 26 endings of 9 low-index faces that aren't polar, each in its smallest cell, at chemical potentials midway between those of the film's equilibria with its two neighbouring solids. In rev-vdW-DF2's tests of this slab with Cl, CO and an adatom, a finer k-mesh than the energies' moved an energy of adsorption by up to 0.01 eV (0.6%), a wider cell (where the site was the same) by 0.007 eV (0.3%), and more held layers by 0.02 eV (1.1%), where the percentages are of those energies' mean size. Its low work function can bring the program's warning of density in the vacuum, but 7.5 Å more vacuum moved the energies of HN(CH₃)₂, CH₃ and Br by at most 0.001 eV (0.1% of their binding).", "method": "Plane-wave PAW DFT in our DFT code. rev-vdW-DF2 made the structures and vibrations, from starts that learned potentials proposed, and r²SCAN+rVV10, optB88-vdW and RPBE are single points on those structures. optB88-vdW is close kin to rev-vdW-DF2, so their agreement shows little, and RPBE has no dispersion, so it binds large fragments too weakly. A star marks what is adsorbed. Each fragment is alone in its cell on a clean face, where a film that grows is crowded and rough. Energies are electronic, with no zero-point energy unless they say so. The slab is Sc44Si44, with its lowest 44 atoms held, in a cell of 1.60 nm² by 25 Å, with a dipole correction. Its k-mesh is 2×2 shifted for structures and 2×2 shifted for energies, which are extrapolated from a Gaussian smearing of 0.2 eV. Each energy had a search for lower electronic states. rev-vdW-DF2's also tested for a magnet, and the other methods have spin only where it found one. Wavenumbers are with the slab held still, so by the reduced mass the stretch of a bond to one of its atoms is too low, by up to about half where that atom is much the lighter. Reactants and products are each at their lowest found, and apart, from runs that aren't among those timed here. Atoms count as bonded within 1.22 times the sum of their covalent radii plus 0.1 Å, and hollows of different stacking aren't told apart.", "search": "The learned potential PET-MAD began 18 scans and 40 guesses with the bonds half made, and refined the lowest, which it also tried at 24 other places. Another learned potential climbed from 32 copies of the lowest tops. DFT tried 2 of the lowest paths, and a lower one may exist. Moves between sites and conformers are taken to be faster than the step. One calculator jumped between all these structures, which is the likely cause of any warning on its trajectory's energy.", "known_errors": ["Against 15 barriers of small molecules on Ru, Rh, Ir and NiAl, derived from measurements (three are those of functionals that match molecular beams, one of them RPBE), the mean absolute error was 0.41 eV (46% of the mean size) in rev-vdW-DF2, 0.50 (55%) in r²SCAN+rVV10, 0.35 (39%) in optB88-vdW and 0.16 (18%) in RPBE. On average rev-vdW-DF2 put the 7 from the gas 0.56 eV (77%) too low, the 5 splittings on the surface 0.29 eV (31%) too low and the 3 recombinations 0.28 eV (22%) too high. In rev-vdW-DF2, 29 differences between them of over 0.2 eV (0.87 on average) were 58% off, and 86% had the right sign. So rev-vdW-DF2 missed our pass mark (0.2 eV and 25%, with differences under 50% off and 85% right in sign). RPBE met it. Trends between faces are barely tested. No measured case had a halogen, a precursor or a large ligand, or was on Mo or a silicide.", "A random 162 steps were searched again on PET-MAD alone, about three times as hard and from another seed. In rev-vdW-DF2 its top was over 0.1 eV lower (about 14% of a typical barrier) in 24, and that much higher in 11. Only 10 of the lower ones were converged saddles that lead to the products, and those were at most 0.5 eV lower.", "As a test of the program alone, VASP made r²SCAN+rVV10 single points on the same structures for 1099 steps of smaller fragments without spin. Its barriers differed from our DFT code's by a mean 0.004 eV (0.6% of their mean size), and by at most 0.03."], "outcome": "The top is a saddle that was converged on DFT's forces, with a negative curvature along its mode. DFT relaxations from its two sides gave the structures before and after it. Those could stop at 0.05 eV/Å, so either may be a shelf and no true minimum.", "top_above_the_reactants_eV": {"rev-vdW-DF2": 0.14, "r²SCAN+rVV10": 0.18, "optB88-vdW": 0.12, "RPBE": 0.13, "range": "0.06 eV, 42% of their mean size (0.06 eV without RPBE)"}, "reaction_energy_eV": {"rev-vdW-DF2": -1.17, "r²SCAN+rVV10": -1.31, "optB88-vdW": -1.09, "RPBE": -1.25, "range": "0.22 eV, 18% of their mean size (0.22 eV without RPBE)", "signs": "agree"}, "rates": {"about": "By transition-state theory, at kT/h over the highest in free energy of the top and the two sides, with no tunnelling, diffusion or count of equivalent paths. Where two fragments meet, a constant is per site, and is to be multiplied by both coverages. The adsorbate's atoms vibrate harmonically on a rigid slab, with imaginary modes and those under 50 cm⁻¹ raised to that, which understates the entropy of what is loosely bound.", "°C": [200, 300, 400], "forward": {"rev-vdW-DF2_zero_point_change_to_the_top_eV": -0.01, "rev-vdW-DF2_prefactor_over_the_top_at_300_°C_per_s": "4.4e+12", "log10_rate_constant_per_s": {"rev-vdW-DF2": [11.2, 11.5, 11.7], "r²SCAN+rVV10": [10.7, 11.1, 11.3], "optB88-vdW": [11.4, 11.7, 11.8], "RPBE": [11.3, 11.5, 11.7], "range": [0.7, 0.6, 0.5], "range_without_RPBE": [0.7, 0.6, 0.5]}}, "backward": {"rev-vdW-DF2_zero_point_change_to_the_top_eV": -0.04, "rev-vdW-DF2_prefactor_over_the_top_at_300_°C_per_s": "3.8e+12", "log10_rate_constant_per_s": {"rev-vdW-DF2": [-1.0, 1.4, 3.1], "r²SCAN+rVV10": [-3.0, -0.3, 1.7], "optB88-vdW": [0.0, 2.2, 3.8], "RPBE": [-1.8, 0.7, 2.5], "range": [3.0, 2.5, 2.1], "range_without_RPBE": [3.0, 2.5, 2.1]}}}, "in_rev-vdW-DF2": {"apart": {"SiI2OC(CH3)(CHC(CH3)(O))*": "C to 1 Sc (×4); O to 1 Sc (×2); I to 1 Sc (×2)", "SiIOC(CH3)(CHC(CH3)(O))*": "C to 1 Sc (×2); O to 1 Sc (×2); C to 2 Sc; Si to 3 Sc and 1 Si; I to 1 Sc", "I*": "I to 2 Sc"}, "along_the_path": {"before": {"eV_against_the_top_on_the_structures_mesh": -0.09, "parting_Si15–I17_Å": 2.9, "bonded": "C to 1 Sc (×2); O to 1 Sc (×2); C to 2 Sc; I to 1 Sc (×2)"}, "top": {"eV_against_the_top_on_the_structures_mesh": 0.0, "parting_Si15–I17_Å": 3.26, "bonded": "O to 1 Sc (×2); C to 2 Sc; I to 1 Sc; I to 2 Sc"}, "after": {"eV_against_the_top_on_the_structures_mesh": -1.37, "parting_Si15–I17_Å": 4.37, "bonded": "C to 1 Sc (×3); H to 1 Sc; O to 2 Sc (×2); Si to 4 Sc and 1 Si; I to 2 Sc (×2)"}}, "at_the_top": {"bonds_to_the_slab_Å": {"O6–Sc(s)": [2.01], "C9–Sc(s)": [2.48, 2.63], "O14–Sc(s)": [2.15], "I16–Sc(s)": [2.98], "I17–Sc(s)": [2.93, 3.38]}, "own_bonds_Å": {"C1–C5": 1.51, "C5–O6": 1.32, "C5–C7": 1.39, "C7–C9": 1.47, "C9–C10": 1.52, "C9–O14": 1.51, "O14–Si15": 1.71, "Si15–I16": 2.69}, "bader_charge_e": -2.13, "bader_charges_e": {"C1": -0.04, "C5": 0.6, "O6": -1.21, "C7": -0.12, "C9": 0.03, "C10": -0.01, "O14": -1.34, "Si15": 1.14, "I16": -0.53, "I17": -0.62}, "work_function_eV": {"clean": 2.94, "with_it": 3.41}, "d_band_centre_of_the_bonded_atoms_when_clean_eV": 1.38, "largest_move_of_a_slab_atom_Å": 0.34, "wavenumbers_cm-1": "32i 29 38 52 66 76 85 90 116 122 136 151 165 235 254 263 274 292 310 342 377 450 480 551 585 615 681 739 872 930 984 990 1013 1043 1158 1174 1340 1355 1363 1378 1389 1440 1457 1513 2727 2811 2884 2946 2983 3005 3019", "structure_Å": "C1 0.00 0.00 2.89; H2 -0.64 0.15 3.78; H3 -0.47 0.71 2.16; H4 1.02 0.32 3.13; C5 -0.08 -1.43 2.41; O6 -1.27 -1.80 1.97; C7 1.04 -2.24 2.51; H8 1.90 -1.75 2.99; C9 1.32 -3.64 2.13; C10 2.55 -4.18 2.85; H11 2.51 -4.03 3.95; H12 2.70 -5.25 2.63; H13 3.47 -3.66 2.51; O14 0.16 -4.58 2.28; Si15 -0.01 -5.76 3.52; I16 -2.53 -6.53 3.00; I17 1.04 -8.74 2.70; Sc(s) -2.26 -1.74 0.22; Sc(s) 2.69 -2.87 0.22; Sc(s) 0.06 -4.81 0.14; Sc(s) -2.96 -7.04 0.09; Sc(s) -0.59 -10.21 0.13; Sc(s) 2.27 -8.17 0.10"}}, "notes": ["Whatever has over nine atoms other than H is in a wider cell than the rest. Each energy is taken against its own cell's clean slab.", "Past the top further bonds part, to give SiOC(CH3)(CHC(CH3)(O))* + 2 I*, so the path doesn't end at the equation's products, and any backward rate follows only from detailed balance."], "run_times": ["a search for a fragment's poses with the learned potential PET-MAD (105 atoms): 1,297 s on 16 vCPUs (Intel Xeon).", "a search for a step's saddles with the learned potential PET-MAD (105 atoms): 2,661 s on 16 vCPUs (AMD EPYC).", "rev-vdW-DF2 search for a saddle and its ends in our DFT code, with the learned potential PET-MAD choosing the steps, 2 runs (105 atoms): 1,279 to 2,877 s each on 16 vCPUs (AMD EPYC, Intel Xeon).", "rev-vdW-DF2 relaxation of a slab in our DFT code (88 atoms): 95 s on 16 vCPUs (Intel Xeon).", "rev-vdW-DF2 single point on a slab in our DFT code, with a search for lower electronic states, 3 runs (88 to 105 atoms): 84 to 426 s each on 16 vCPUs (AMD EPYC, Intel Xeon).", "r²SCAN+rVV10 single point on a slab in our DFT code, with a search for lower electronic states, 2 runs (88 to 105 atoms): 126 to 147 s each on 16 vCPUs (AMD EPYC).", "optB88-vdW single point on a slab in our DFT code, with a search for lower electronic states, 2 runs (88 to 105 atoms): 43 to 48 s each on 16 vCPUs (AMD EPYC, Intel Xeon).", "RPBE single point on a slab in our DFT code, with a search for lower electronic states, 2 runs (88 to 105 atoms): 42 to 63 s each on 16 vCPUs (AMD EPYC, Intel Xeon).", "searches for saddles and their ends with a learned potential, and not DFT (105 atoms): 40 s on one shared H100.", "rev-vdW-DF2 force constants of an adsorbate by finite differences in our DFT code, 3 runs (105 atoms): 768 to 1,502 s each on 16 vCPUs (AMD EPYC, Intel Xeon)."]}